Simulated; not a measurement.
{"formula": "GdSi", "space_group": "Pnma", "property": "relaxed structure and ground state", "method": {"name": "vdW-DF-cx", "program": "VASP 6.6.1", "in_general": "The crystal is relaxed with density functional theory in VASP, a plane-wave PAW code, using vdW-DF-cx, a nonlocal van der Waals functional, with spin. DFT starts from a learned potential's guess (PET-MAD or PET-OMat) where that lies near the starting structure, and from the starting structure too where the guess goes far. A few collinear magnetic orders are tried wherever a moment survives, and the relaxation keeps the starting symmetry unless such an order lowers it. All this is at 0 K, for perfectly ordered crystals, without zero-point energy, spin–orbit coupling or a Hubbard U. VASP gives the energies, forces and stresses, and our own optimiser moves the atoms and the cell, with the stress corrected for the finite cutoff."}, "values": {"volume_Å3_per_atom": 21.81, "density_g_per_cm3": 7.06, "formation_energy_eV_per_atom": -0.864, "band_gap_eV": 0.0, "magnetic_order": "antiferromagnetic", "net_spin_moment_μB_per_formula_unit": 0.0, "largest_atomic_spin_moment_μB": 7.03}, "structure": {"cell": {"a": 7.95, "b": 3.839, "c": 5.716}, "sites": [["Gd", "4c", 0.1789, 0.25, 0.114], ["Si", "4c", 0.0375, 0.25, 0.6275]], "relaxed_in": "vdW-DF-cx", "starting_structure": "a measured one from the Crystallography Open Database", "before_relaxation": {"space_group": "Pnma", "cell": {"a": 7.973, "b": 3.858, "c": 5.753}, "sites": [["Gd", "4c", 0.1791, 0.25, 0.1143], ["Si", "4c", 0.0371, 0.25, 0.6269]]}}, "measured": ["Measured at an unlisted temperature: a = 7.973 Å, b = 3.858 Å and c = 5.753 Å (Nagaki and Simon, Acta Crystallographica C, 1990; COD 9007791). The relaxed volume is 1.4% smaller. In the measured cell, the relaxed fractional coordinates put every atom within 0.01 Å of its measured place."], "notes_on_the_results": {"notes": ["Relaxed GdSi: space group Pnma, 8 atoms in the primitive cell, 21.81 Å³ per atom, 7.06 g/cm³", "Neighbours: Gd has 7 Si at 2.96 to 3.17 Å and 6 Gd (4 at 3.62 and 2 at 3.67 Å). Si has 2 Si at 2.48 Å (101° apart) and 7 Gd at 2.96 to 3.17 Å.", "Formation energy: −0.864 eV per atom, from hcp Gd (space group P6_3/mmc, antiferromagnetic in vdW-DF-cx, unlike the real metal) and Si (space group Fd-3m).", "Magnetism: antiferromagnetic, with no net moment. Spins are opposed in half of the Gd–Gd pairs at 3.62 Å and in half at 3.67 Å. The moments within atomic spheres, whose radii are about 0.4 of each atom's shortest bond and so grow with it, are Gd ±7.03 μB.", "This is the lowest state found from 13 collinear starts. On the structure relaxed from parallel spins, rougher runs with fewer k-points give the states these energies in meV per Gd, by the share of Gd–Gd pairs that are opposed: this order (half at 3.62 Å, half at 3.68 Å, all at 4.26 Å, none at 5.71 Å and 1/3 at 5.74 Å), −6.9; half at 3.62 Å, half at 3.68 Å, none at 4.26 Å, none at 5.71 Å and 2/3 at 5.74 Å, −4.4; half at 3.62 Å, half at 3.68 Å, half at 4.26 Å, none at 5.71 Å and half at 5.74 Å, −3.0; half at 3.62 Å, half at 3.68 Å, all at 4.26 Å, all at 5.71 Å and none at 5.74 Å, −2.9; parallel, 0; all at 3.62 Å, none at 3.68 Å, all at 4.26 Å, none at 5.71 Å and all at 5.74 Å, +7.0. With each relaxed and with the full k-points, this state lies 5.2 meV per Gd below parallel spins. The list leaves out further states, from −1.4 up.", "Band gap (vdW-DF-cx): none, so it is a metal. The density of states at the Fermi level, averaged over about 0.1 eV, is 0.46 per eV per atom."]}, "run_times": {"this_calculation": ["VASP, vdW-DF-cx single point, 11 runs (8 atoms, spin-polarised): from 53 s (36 k-points, light settings) to 3.6 min (280 k-points) on 16 vCPUs, summing to 23 min.", "VASP, vdW-DF-cx single point, 10 runs (16 atoms, spin-polarised): from 2.5 min (72 k-points, light settings) to 7.9 min (144 k-points) on 32 vCPUs, summing to 47 min.", "The learned potential PET-OMat, finite-difference Hessian to precondition DFT's relaxation, 2 runs: 8 s (8 atoms) and 8 s (16 atoms) on 4 vCPUs (Intel Xeon).", "VASP, vdW-DF-cx relaxation (8 atoms, 108 k-points, spin-polarised, 4 steps): 11 min on 16 vCPUs (AMD EPYC).", "VASP, vdW-DF-cx relaxation (16 atoms, 144 k-points, spin-polarised, 4 steps): 21 min on 32 vCPUs (Intel Xeon).", "VASP, vdW-DF-cx single point with band energies (16 atoms, 144 k-points, bands at 127 k-points, spin-polarised): 9.9 min on 32 vCPUs (AMD EPYC).", "Together these used 50 vCPU-hours."]}}